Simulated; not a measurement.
{"formula": "C26H20N6", "space_group": "P-1", "property": "band gap", "method": {"name": "HSE06, without phonons or spin–orbit coupling, but for the values that name the coupling", "program": "dft", "known_error": ""}, "notes": ["HSE06's band edges were sought on its k-mesh, at points where the ground state's bands lie at or near their edges, and where its own levels pointed to a narrower gap. So a place that symmetry doesn't fix is usually taken from those bands, and is only rough.", "Coordinates of k are in the reciprocal axes of the conventional cell."], "structure": {"cell": {"a": 6.637, "b": 7.791, "c": 10.432, "alpha": 106.09, "beta": 96.74, "gamma": 102.31}, "sites": [["C", "2i", 0.0092, 0.3259, 0.3449], ["C", "2i", 0.0178, 0.5299, 0.702], ["C", "2i", 0.0293, 0.0049, 0.6882], ["C", "2i", 0.0678, 0.9893, 0.5478], ["C", "2i", 0.1266, 0.5668, 0.8326], ["C", "2i", 0.1796, 0.89, 0.8623], ["C", "2i", 0.2086, 0.7498, 0.9131], ["C", "2i", 0.3769, 0.4456, 0.1252], ["C", "2i", 0.4472, 0.5864, 0.2488], ["C", "2i", 0.4474, 0.7656, 0.2509], ["C", "2i", 0.4793, 0.544, 0.3761], ["C", "2i", 0.4872, 0.3658, 0.3778], ["C", "2i", 0.4928, 0.6766, 0.5017], ["H", "2i", 0.0513, 0.6103, 0.3636], ["H", "2i", 0.0969, 0.3451, 0.4441], ["H", "2i", 0.1328, 0.9909, 0.3038], ["H", "2i", 0.1355, 0.1299, 0.7609], ["H", "2i", 0.1482, 0.456, 0.8724], ["H", "2i", 0.2187, 0.9667, 0.5276], ["H", "2i", 0.2385, 0.0356, 0.9193], ["H", "2i", 0.2961, 0.7858, 1.0152], ["H", "2i", 0.4762, 0.2576, 0.2837], ["H", "2i", 0.4871, 0.8162, 0.506], ["N", "2i", 0.071, 0.8504, 0.7355], ["N", "2i", 0.3139, 0.3241, 0.0237], ["N", "2i", 0.449, 0.9187, 0.259]], "relaxed_in": "r²SCAN+rVV10", "starting_structure": "a measured one from the Crystallography Open Database"}, "values": {"band_gap_eV": 1.71, "gap_type": "indirect, but nearly direct", "valence_top_at": "zone-boundary point k = (0.5, −0.5, 0)", "conduction_bottom_at": "near k = (0.37, −0.21, 0.11)", "least_direct_gap_eV": 1.74, "least_direct_gap_at": "near k = (0.37, −0.32, 0.07)", "band_gap_with_spin_orbit_eV": 1.71}, "ground_state": {"method": "r²SCAN+rVV10", "program": "dft", "energy_above_hull_meV_per_atom": 281, "band_gap_eV": 1.1, "magnetic_order": "none"}, "notes_on_the_results": {"notes": ["At their nearest, the two edges' k-points lie 0.28 Å⁻¹ apart.", "Spin–orbit coupling doesn't change the gap in r²SCAN on this structure, and so is taken not to change HSE06's."]}, "run_times": {"this_property": ["HSE06 single point with band energies (52 atoms, 30 k-points, bands at 8 k-points): 29 s on 32 vCPUs (AMD EPYC).", "r²SCAN single point, 2 runs (52 atoms): 10 s (24 k-points) and 16 s (96 k-points) on 16 vCPUs (AMD EPYC).", "r²SCAN single point with band energies, 3 runs (52 atoms, 24 k-points): from 9 s (bands at 15 k-points) to 17 s (bands at 92 k-points) on 16 vCPUs (AMD EPYC), summing to 39 s.", "r²SCAN+SOC single point with band energies (52 atoms, 24 k-points, with a search for the band edges over many further k-points): 24 s on 16 vCPUs (AMD EPYC).", "Together these used 39 vCPU-minutes.", "Of these, the runs added for a study of the band edges with spin–orbit coupling (methods run: r²SCAN, r²SCAN+SOC) used 24 vCPU-minutes.", "A calculation may also rest on runs that weren't added for it."]}}